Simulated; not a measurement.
{"formula": "Sc3Pt", "space_group": "Cmcm", "property": "electric field gradients and quadrupole couplings", "method": {"name": "r²SCAN", "program": "dft", "known_error": "These runs use the DFT code's usual PAW data, as the ground state did."}, "notes": ["The gradients are for atoms at rest. Vzz is the tensor's principal value of largest size. A coupling is the size of eQVzz/h, for the isotope's tabulated quadrupole moment Q (Stone, IAEA, INDC(NDS)-0833, 2021). A site's number counts its element's sites in the structure's order.", "Spin–orbit coupling is left out, which can move the gradients at and beside Pt. In our tests it moved some heavy elements' by next to nothing, and Bi's in Bi₂Se₃ by over half.", "We haven't compared a gradient at Pt with measurement, so the known error doesn't cover it.", "The gradients are those of the magnetic state, whose order, uneven filling of the orbitals or slight distortion can give a site a gradient or an asymmetry that the structure's symmetry forbids. Where it makes a site's atoms differ, the largest is given. An NQR line leaves out the hyperfine field of that order, which would split it."], "caution": "Some of these results are doubtful; see the notes after them.", "structure": {"cell": {"a": 3.466, "b": 11.53, "c": 8.731}, "sites": [["Sc", "4c", 0, 0.0618, 0.25], ["Sc", "8f", 0, 0.3627, 0.061], ["Pt", "4c", 0, 0.7512, 0.25]], "relaxed_in": "r²SCAN", "starting_structure": "a calculated one from the Alexandria database"}, "values": {"sites": {"Sc1": {"Vzz_1e21_V_per_m2": 2.36, "asymmetry": 0.34, "isotope": "45Sc", "quadrupole_coupling_size_MHz": 12.5, "highest_NQR_line_MHz": 2.65}, "Sc2": {"Vzz_1e21_V_per_m2": -1.27, "asymmetry": 0.63, "isotope": "45Sc", "quadrupole_coupling_size_MHz": 6.76, "highest_NQR_line_MHz": 1.39}, "Pt": {"Vzz_1e21_V_per_m2": 34.3, "asymmetry": 0.34, "Vzz_axis": "along a"}}}, "ground_state": {"method": "r²SCAN", "program": "dft", "energy_above_hull_meV_per_atom": 52, "magnetic_order": "ferromagnetic", "kind_of_order_is_decided_in_this_method": false}, "notes_on_the_results": {"notes": ["By Löwdin's projections in the DFT code, Pt's d orbitals hold 9.00 electrons, and dxy + dx²−y² − (dxz + dyz)/2 − dz² is −0.04, with z along the axis of Vzz. These counts move charge from anions to cations, so they compare only between sites with like neighbours, and to about 0.03 electron. A positive imbalance makes Vzz more positive, but uneven p orbitals, which aren't counted, often outweigh it.", "The gradient at Pt is what is left of large parts that cancel.", "At Sc1 and Sc2, a coarser mesh of k-points may change the gradient by up to a quarter, or by 0.04 × 10²¹ V/m² where it is small.", "The remaining notes are on the crystal's structure and ground state.", "Another structure of this formula, one built by analogy with a form of Lu₃Pt, in space group Pnma, lies 29 meV per atom below the crystal.", "The magnetic order is undecided, since the lowest states are too close to rank with confidence. DFT often gives a metal weak moments that the real one lacks, so this one's may not be real."]}, "run_times": {"this_property": ["r²SCAN single point with electric field gradients (8 atoms, 2,304 k-points, spin-polarised): 3.2 min on 16 vCPUs (Intel Xeon).", "r²SCAN single point with electric field gradients on a coarser k-mesh as a check (8 atoms, 1,080 k-points, spin-polarised): 4.5 min on 4 vCPUs (Intel Xeon).", "r²SCAN single point (8 atoms, 600 k-points, spin-polarised): 21 s on 16 vCPUs (AMD EPYC).", "Together these used 74 vCPU-minutes."]}}